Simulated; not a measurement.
{"formula": "ZnSnAs2", "space_group": "I-42d", "property": "the elastic constants, and the bulk, shear and Young's moduli", "method": {"name": "small strains, starting from the crystal as relaxed in BLYP", "program": "our DFT code", "run_in": "BLYP", "as_run": ["Our DFT code strained the relaxed crystal, in BLYP."], "in_general": "The cell is strained slightly along each independent direction, its atoms are relaxed, and the elastic constants are read from the stresses, in the ground state's own method and magnetic order. The moduli are Hill's means for a dense polycrystal at 0 K. They say how a perfect crystal gives at first, and nothing of when it yields or breaks. Our DFT code, VASP or ABINIT gives the forces and stresses, and our own scripts fit the constants to them. Outside our DFT code they also relax the atoms, and they correct VASP's stress for its cutoff."}, "notes": ["Our DFT code strained the relaxed crystal, in BLYP."], "values": {"bulk_modulus_in_GPa": 44, "shear_modulus_in_GPa": 28, "Young's_modulus_in_GPa": 70}, "structure": {"cell": {"a": 6.065, "c": 12.17}, "sites": [["Zn", "4a", 0, 0, 0], ["Sn", "4b", 0, 0, 0.5], ["As", "8d", 0.2276, 0.25, 0.125]], "relaxed_in": "BLYP", "starting_structure": "a measured one from the Crystallography Open Database"}, "notes_on_the_results": {"notes": ["Elastic constants in GPa (atoms relaxed under strains of about 2%, x along a and y in the plane of a and b): C₁₁ = 69.4, C₁₂ = 30.5, C₁₃ = 30.4, C₃₃ = 70.9, C₄₄ = 36.4, C₆₆ = 36.3.", "A polycrystal, by Hill's mean: bulk modulus 43.6 GPa, shear modulus 28.4 GPa, Young's modulus 70.1 GPa, Poisson's ratio 0.23."]}, "run_times": {"this_calculation": ["Our DFT code, BLYP relaxation in a fixed cell for the elastic constants, 4 runs (8 atoms, 11×11×11 k-mesh, 6 steps): 64 s to 2.5 min each on 16 vCPUs, summing to 7.5 min."]}}